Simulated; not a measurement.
{"material": "amorphous Si₀.₈Al₀.₂O₁.₃₈N₀.₃₅ on 4H-SiC", "family": "amorphous insulators on GaN and silicon carbide", "design": {"channel": "4H-SiC", "host": "Si", "guest": "Al", "share": 0.2, "nitrogen": 0.2}, "what": "one cell of amorphous Si₀.₈Al₀.₂O₁.₃₈N₀.₃₅", "formula": "Al9N15O61Si35", "method": "Quenched from the melt with the learned potential PET-MAD, which also gave the vibrations, and relaxed with its cell in r²SCAN (our DFT code). The gap with vibrations is from one snapshot, so its difference from the gap at rest is noisy. A gap is at Γ. It passes over one filled level for every 20 anions, and up to as many empty ones that are spread over fewer than ten atoms. The optical permittivity is from r²SCAN in VASP.", "check_against_measurements": {"summary": "Barriers for holes were compared with 18 photoemission values from three groups, mostly of simple oxides on GaN. A change of insulator within one group's values was 0.63 eV off, against 1.03 eV for predicting no change, but among the metal oxides alone it was hardly better than predicting no change. Barriers for electrons failed the same check (1.6 eV off, no better than no change), and oxynitrides, the interface's own dipole and the other properties are unchecked.", "properties": {"barrier for holes": {"bar": "missed, with an error in a change of 0.63 eV, where 0.5 was allowed and predicting no change gives 1.03", "least_change_taken_as_resolved": "0.65 eV"}}, "failed": {"barrier for electrons": "an error in a change of 1.63 eV, against a bar of 0.50 and 1.60 for predicting no change"}}, "known_limit": "Against 12 measured cases on GaN and SiC, ten of this method's conduction edges were within about 0.8 eV, as often high as low. MgO's was about 3 eV too low, and that of an oxide of Al and Ti 1.5 eV too high. So a change in the barrier for electrons between insulators was no better than predicting none.", "caveats": ["By our own rule, a cell is partly crystallised if its cations' strongest Bragg peak is over half a perfect crystal's. Glassy ones have 0.15 to 0.4 of it, and some lie between.", "The hybrid's gaps of these glasses can miss those of real films by about 2 eV either way. Silica's is 9.9 eV against a measured 8.9 (Afanas'ev and Stesmans, 2000), and MgO's barriers on GaN are 2.3 eV for holes and 0.1 for electrons, against a measured 1.2 and 2.8 (Supardan and colleagues, 2019)."], "quench_ps": 13.8, "partly_crystallised": false, "density_g_cm3": 2.433, "optical_permittivity_zz": 2.496, "gap_ev": {"r2scan": 3.858, "hse06": 4.847, "dielectric_dependent_pbe0": 7.014, "dielectric_dependent_pbe0_with_vibrations": 6.943}, "cations": {"Al": {"anions_around": 3.889, "median_bond_angstrom": 1.768}, "Si": {"anions_around": 4.029, "median_bond_angstrom": 1.64}}, "largest_force_left_ev_angstrom": 0.026, "structure_from_learned_potential": {"lattice_angstrom": [[11.779, 0.0, 0.0], [0.0, 11.779, 0.0], [0.0, 0.0, 11.779]], "sites_fractional": [["O", 0.0773, 0.0541, 0.4605], ["Si", 0.5368, 0.2149, 0.9341], ["Si", 0.0856, 0.8713, 0.2029], ["Al", 0.1207, 0.7683, 0.6268], ["Si", 0.3229, 0.9162, 0.6701], ["O", 0.6218, 0.864, 0.8544], ["O", 0.9489, 0.4255, 0.7015], ["O", 0.6577, 0.0279, 0.5796], ["O", 0.1161, 0.3506, 0.3595], ["Si", 0.1923, 0.0737, 0.0683], ["N", 0.8664, 0.6665, 0.0273], ["Si", 0.1259, 0.6248, 0.2387], ["O", 0.0507, 0.2468, 0.8002], ["N", 0.6987, 0.1241, 0.3781], ["Si", 0.0522, 0.3265, 0.6954], ["Si", 0.3162, 0.4816, 0.149], ["O", 0.0225, 0.0201, 0.8488], ["Si", 0.1617, 0.5835, 0.978], ["N", 0.7366, 0.5205, 0.5572], ["Si", 0.3787, 0.9981, 0.9114], ["O", 0.4499, 0.5245, 0.1361], ["N", 0.0392, 0.5323, 0.9134], ["O", 0.5537, 0.669, 0.5388], ["O", 0.8422, 0.011, 0.7195], ["O", 0.5314, 0.4909, 0.9212], ["N", 0.8596, 0.8588, 0.8859], ["Si", 0.7834, 0.0745, 0.2723], ["O", 0.218, 0.675, 0.896], ["Si", 0.7693, 0.4485, 0.1481], ["N", 0.3958, 0.7669, 0.3711], ["O", 0.729, 0.329, 0.0982], ["O", 0.5824, 0.8069, 0.2267], ["Si", 0.8838, 0.7455, 0.6401], ["O", 0.1065, 0.6168, 0.6606], ["O", 0.4516, 0.1124, 0.9149], ["O", 0.2523, 0.0054, 0.5899], ["O", 0.8616, 0.3205, 0.4139], ["O", 0.3604, 0.9842, 0.7784], ["Si", 0.8925, 0.811, 0.0227], ["Si", 0.3992, 0.2152, 0.3886], ["O", 0.217, 0.4985, 0.496], ["O", 0.5432, 0.301, 0.8258], ["Si", 0.3975, 0.2426, 0.1491], ["Si", 0.2311, 0.4251, 0.3792], ["Si", 0.2117, 0.5231, 0.6295], ["O", 0.4271, 0.8574, 0.6128], ["Al", 0.9226, 0.728, 0.3633], ["Al", 0.4882, 0.797, 0.4985], ["Si", 0.7195, 0.6752, 0.0117], ["O", 0.0454, 0.2692, 0.5726], ["O", 0.8804, 0.2046, 0.9651], ["O", 0.3123, 0.3459, 0.1677], ["O", 0.7942, 0.7296, 0.2886], ["Al", 0.8114, 0.4897, 0.6916], ["O", 0.7593, 0.7931, 0.6826], ["N", 0.5471, 0.9235, 0.4154], ["Si", 0.9406, 0.9336, 0.7867], ["Al", 0.3119, 0.691, 0.7852], ["O", 0.49, 0.1513, 0.4732], ["O", 0.2434, 0.9306, 0.3772], ["O", 0.6615, 0.17, 0.9631], ["O", 0.1622, 0.4141, 0.6996], ["Al", 0.0093, 0.157, 0.9092], ["Al", 0.0081, 0.2981, 0.4376], ["O", 0.7471, 0.8149, 0.0805], ["Si", 0.5887, 0.4308, 0.8108], ["Si", 0.5911, 0.0519, 0.4577], ["N", 0.167, 0.993, 0.1873], ["O", 0.5436, 0.4958, 0.6937], ["O", 0.0148, 0.6196, 0.3208], ["O", 0.3099, 0.1311, 0.1397], ["O", 0.4454, 0.7271, 0.8249], ["O", 0.7484, 0.4752, 0.2792], ["Si", 0.9646, 0.9948, 0.407], ["O", 0.7767, 0.1271, 0.1493], ["Si", 0.7189, 0.8202, 0.2215], ["Si", 0.7939, 0.0439, 0.5978], ["N", 0.5684, 0.6995, 0.0173], ["O", 0.888, 0.6228, 0.7153], ["O", 0.2391, 0.8108, 0.7113], ["O", 0.8982, 0.4636, 0.1058], ["O", 0.9007, 0.72, 0.5086], ["Si", 0.2535, 0.7872, 0.3766], ["O", 0.6588, 0.331, 0.4621], ["Si", 0.2894, 0.0255, 0.2604], ["Al", 0.7486, 0.4419, 0.4206], ["O", 0.6819, 0.5434, 0.0783], ["Si", 0.7695, 0.2089, 0.0391], ["N", 0.2861, 0.1244, 0.3735], ["Si", 0.5378, 0.562, 0.0378], ["O", 0.9961, 0.8764, 0.3369], ["O", 0.406, 0.9578, 0.2292], ["O", 0.2548, 0.0075, 0.9673], ["O", 0.2663, 0.5042, 0.0233], ["Si", 0.7398, 0.8032, 0.8204], ["O", 0.4423, 0.8944, 0.974], ["O", 0.1832, 0.7602, 0.4918], ["Si", 0.608, 0.5632, 0.5949], ["O", 0.7218, 0.6749, 0.8702], ["O", 0.4648, 0.2184, 0.2656], ["O", 0.8109, 0.1804, 0.5718], ["N", 0.087, 0.6092, 0.1013], ["Si", 0.9644, 0.5644, 0.0369], ["O", 0.8693, 0.9726, 0.5029], ["N", 0.2381, 0.5252, 0.2668], ["Al", 0.0141, 0.5539, 0.7659], ["O", 0.7246, 0.4382, 0.7985], ["O", 0.3187, 0.5808, 0.6858], ["Si", 0.7517, 0.2329, 0.4582], ["O", 0.1032, 0.1619, 0.0252], ["O", 0.7603, 0.9421, 0.2626], ["O", 0.3429, 0.3422, 0.4073], ["Si", 0.4807, 0.8653, 0.3011], ["O", 0.4808, 0.274, 0.047], ["Si", 0.2142, 0.0372, 0.464], ["Si", 0.5178, 0.7937, 0.9175], ["N", 0.9911, 0.8325, 0.6874], ["O", 0.9157, 0.0917, 0.3205], ["N", 0.1765, 0.7628, 0.2535], ["N", 0.9938, 0.861, 0.1006]]}, "structure_after_r2scan": {"lattice_angstrom": [[11.656, 0.137, 0.166], [0.137, 12.048, 0.197], [0.166, 0.197, 11.727]], "sites_fractional": [["O", 0.0673, 0.045, 0.467], ["Si", 0.533, 0.2126, 0.9287], ["Si", 0.0845, 0.8694, 0.2025], ["Al", 0.126, 0.7636, 0.6293], ["Si", 0.3245, 0.9115, 0.6703], ["O", 0.6222, 0.8628, 0.8582], ["O", 0.958, 0.4273, 0.7083], ["O", 0.6498, 0.0263, 0.5798], ["O", 0.1149, 0.3635, 0.3661], ["Si", 0.1834, 0.0757, 0.0684], ["N", 0.8689, 0.6667, 0.0372], ["Si", 0.1291, 0.6284, 0.2414], ["O", 0.0652, 0.2448, 0.8024], ["N", 0.6974, 0.1248, 0.3767], ["Si", 0.0627, 0.3287, 0.6992], ["Si", 0.3188, 0.4815, 0.1511], ["O", 0.0193, 0.0193, 0.8378], ["Si", 0.1664, 0.5851, 0.9799], ["N", 0.7419, 0.5156, 0.5531], ["Si", 0.3817, 0.0012, 0.9059], ["O", 0.4551, 0.5164, 0.1406], ["N", 0.045, 0.5354, 0.9185], ["O", 0.5592, 0.6709, 0.5355], ["O", 0.8363, 0.0014, 0.7179], ["O", 0.5374, 0.493, 0.9261], ["N", 0.8633, 0.8546, 0.8863], ["Si", 0.7838, 0.0796, 0.2671], ["O", 0.2213, 0.6769, 0.8964], ["Si", 0.7692, 0.4457, 0.1451], ["N", 0.3986, 0.7764, 0.3718], ["O", 0.7278, 0.3403, 0.0787], ["O", 0.5799, 0.8189, 0.2202], ["Si", 0.8863, 0.7452, 0.6421], ["O", 0.1123, 0.6142, 0.6649], ["O", 0.4631, 0.1071, 0.8945], ["O", 0.2469, 0.9963, 0.5907], ["O", 0.863, 0.3132, 0.4148], ["O", 0.3549, 0.9796, 0.7765], ["Si", 0.8948, 0.8076, 0.0247], ["Si", 0.3898, 0.2089, 0.3864], ["O", 0.2284, 0.5009, 0.4988], ["O", 0.5469, 0.3073, 0.8268], ["Si", 0.3829, 0.2414, 0.1469], ["Si", 0.2335, 0.4285, 0.3832], ["Si", 0.2203, 0.5229, 0.6329], ["O", 0.4344, 0.8591, 0.6124], ["Al", 0.9205, 0.7321, 0.3649], ["Al", 0.4933, 0.7995, 0.4957], ["Si", 0.721, 0.6772, 0.0186], ["O", 0.049, 0.2737, 0.5779], ["O", 0.8721, 0.2062, 0.9452], ["O", 0.3056, 0.349, 0.1708], ["O", 0.791, 0.7465, 0.2943], ["Al", 0.8184, 0.4892, 0.6891], ["O", 0.7606, 0.7927, 0.686], ["N", 0.5495, 0.9268, 0.411], ["Si", 0.9412, 0.9298, 0.7834], ["Al", 0.3194, 0.688, 0.785], ["O", 0.4819, 0.1464, 0.4705], ["O", 0.235, 0.9297, 0.3764], ["O", 0.655, 0.1709, 0.9738], ["O", 0.1736, 0.4116, 0.7004], ["Al", 0.0049, 0.1513, 0.9005], ["Al", 0.0098, 0.3018, 0.4434], ["O", 0.7468, 0.8144, 0.0782], ["Si", 0.5937, 0.4338, 0.8147], ["Si", 0.5878, 0.0509, 0.4557], ["N", 0.1623, 0.9901, 0.1859], ["O", 0.549, 0.5037, 0.6984], ["O", 0.0141, 0.6248, 0.3229], ["O", 0.2909, 0.1377, 0.144], ["O", 0.4492, 0.7283, 0.828], ["O", 0.7413, 0.4602, 0.2777], ["Si", 0.9599, 0.9888, 0.4065], ["O", 0.7884, 0.151, 0.152], ["Si", 0.717, 0.8318, 0.2178], ["Si", 0.7871, 0.0354, 0.5965], ["N", 0.5664, 0.6988, 0.0222], ["O", 0.8894, 0.6202, 0.7137], ["O", 0.2445, 0.8046, 0.7096], ["O", 0.9023, 0.4626, 0.1105], ["O", 0.9011, 0.7217, 0.5106], ["Si", 0.2544, 0.7888, 0.3754], ["O", 0.658, 0.3251, 0.4704], ["Si", 0.28, 0.0277, 0.2604], ["Al", 0.7473, 0.4325, 0.4221], ["O", 0.6844, 0.5467, 0.082], ["Si", 0.7677, 0.2172, 0.0324], ["N", 0.2755, 0.1208, 0.3751], ["Si", 0.5412, 0.5627, 0.0406], ["O", 0.9953, 0.8745, 0.337], ["O", 0.4027, 0.9679, 0.2284], ["O", 0.2592, 0.0261, 0.966], ["O", 0.2752, 0.5086, 0.0237], ["Si", 0.7428, 0.8028, 0.8244], ["O", 0.4369, 0.8944, 0.9727], ["O", 0.1855, 0.756, 0.4923], ["Si", 0.6138, 0.5656, 0.5934], ["O", 0.7283, 0.677, 0.8771], ["O", 0.4542, 0.2112, 0.2598], ["O", 0.8107, 0.1678, 0.569], ["N", 0.0909, 0.6092, 0.1051], ["Si", 0.9686, 0.5651, 0.0439], ["O", 0.8594, 0.9629, 0.4999], ["N", 0.2422, 0.5282, 0.2697], ["Al", 0.0156, 0.5531, 0.7708], ["O", 0.7307, 0.4392, 0.7995], ["O", 0.3255, 0.5795, 0.6886], ["Si", 0.7505, 0.2265, 0.4586], ["O", 0.0837, 0.1529, 0.0258], ["O", 0.7525, 0.9558, 0.2401], ["O", 0.3395, 0.3356, 0.408], ["Si", 0.4797, 0.8753, 0.2993], ["O", 0.4585, 0.2643, 0.0347], ["Si", 0.206, 0.0306, 0.4664], ["Si", 0.516, 0.7937, 0.9208], ["N", 0.9935, 0.8286, 0.6865], ["O", 0.9154, 0.083, 0.3159], ["N", 0.1793, 0.763, 0.2533], ["N", 0.9932, 0.8581, 0.1015]]}, "run_times": ["r²SCAN and HSE06 on the channel's crystal in our DFT code (8 atoms): 8 s on 16 vCPUs (Intel Xeon).", "melt, quench and vibrations of the glass with PET-MAD, 6 runs (120 atoms): 2,501 to 3,074 s each on 4 vCPUs (AMD EPYC).", "r²SCAN relaxation of the glass in our DFT code, 6 runs (120 atoms): 108 to 483 s each on 16 vCPUs (AMD EPYC, Intel Xeon).", "levels of the glass in our DFT code, once with HSE06 and twice with dielectric-dependent PBE0, 6 runs (120 atoms): 172 to 740 s each on 16 vCPUs (AMD EPYC, Intel Xeon).", "melt and quench of the insulator on the channel with PET-MAD, 10 runs (288 atoms): 874 to 2,252 s each on 16 vCPUs (AMD EPYC, Intel Xeon).", "r²SCAN relaxation of the stack in our DFT code, 10 runs (384 atoms): 168 to 975 s each on 16 vCPUs (AMD EPYC, Intel Xeon)."]}